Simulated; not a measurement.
{"formula": "Ga2Te5", "space_group": "I4/m", "property": "band gap under pressure", "method": {"name": "r²SCAN+rVV10, from cells of slightly less and more volume with the shape and atoms relaxed, at 0 K", "program": "dft", "known_error": "In our tests of r²SCAN on nine mostly stiff crystals without moments, the gap's dE/d ln V was on average 1.0 eV from the measured one and its dE/dP 7 meV per GPa, though a soft crystal's error per GPa can be many times that."}, "notes": ["The slopes leave out spin–orbit coupling, which can change them.", "The remaining notes are on the crystal's structure and ground state.", "Without spin–orbit coupling, a narrow gap in r²SCAN+rVV10 of a compound of Sb, Te, Hg or Tl can be too wide as well as too narrow."], "caution": "The crystal's structure or ground state is in some doubt; see the notes after the results.", "values": {"gap_slope_with_pressure_meV_per_GPa": -93.4, "gap_slope_with_log_volume_eV": 2.16, "least_direct_gap_slope_with_log_volume_eV": 2.78, "hydrostatic_bulk_modulus_GPa": 23.1}, "structure": {"cell": {"a": 8.011, "c": 6.86}, "sites": [["Ga", "4d", 0, 0.5, 0.25], ["Te", "2a", 0, 0, 0], ["Te", "8h", 0.1851, 0.33, 0]], "relaxed_in": "r²SCAN+rVV10", "starting_structure": "a calculated one from the Materials Project"}, "ground_state": {"method": "r²SCAN+rVV10", "program": "dft", "energy_above_hull_meV_per_atom": 0, "band_gap_eV": 1.18, "band_gap_with_spin_orbit_eV": 1.13, "magnetic_order": "none"}, "notes_on_the_results": {"notes": ["With 2% less and more volume (steps of 0.02 in ln V), and the shape and atoms relaxed, the pressure changes by +0.49 and −0.43 GPa, which is a bulk modulus of 23.1 GPa. Each 1% of volume changes a by 0.40% and c by 0.20%.", "The r²SCAN+rVV10 gap changes by −44 meV when squeezed and by +42 meV when stretched, so dE/d ln V is 2.16 eV and dE/dP is −93.4 meV per GPa.", "The least direct gap changes by −57 meV when squeezed and by +54 meV when stretched, so its dE/d ln V is 2.78 eV and its dE/dP is −120.3 meV per GPa.", "The remaining notes are on the crystal's structure and ground state.", "Only estimates put some other structures of this formula higher, so one may still be lower. They rest on stored DFT results in the DFT code's r²SCAN, shifted by a fit to the scale of the DFT code's r²SCAN+rVV10. Only the shift depends on structures that a learned potential relaxed."]}, "run_times": {"this_property": ["r²SCAN+rVV10 relaxation in a fixed cell, 7 runs (7 atoms, 192 k-points): from 6 s (1 step) to 35 s (3 steps) on 16 vCPUs, summing to 1.9 min.", "r²SCAN+rVV10 single point with band energies, 3 runs (7 atoms, 45 k-points, bands at 29 k-points): 8 to 10 s each on 4 vCPUs (AMD EPYC), summing to 27 s.", "Together these used 32 vCPU-minutes."]}}